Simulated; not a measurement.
{"formula": "Rh4ZnB3", "space_group": "Pmmm", "property": "electric field gradients and quadrupole couplings", "method": {"name": "r²SCAN", "program": "dft", "known_error": "In our tests on 74 crystals, 83 quadrupole couplings of various elements lay typically 10% from the measured ones, and within 25% four times in five, though small ones can be far off."}, "notes": ["The gradients are for atoms at rest. Vzz is the tensor's principal value of largest size. A coupling is the size of eQVzz/h, for the isotope's tabulated quadrupole moment Q (Stone, IAEA, INDC(NDS)-0833, 2021). A site's number counts its element's sites in the structure's order."], "caution": "Some of these results are doubtful; see the notes after them.", "values": {"sites": {"Rh1": {"Vzz_1e21_V_per_m2": 1.79, "asymmetry": 0.81}, "Rh2": {"Vzz_1e21_V_per_m2": -2.04, "asymmetry": 0.3}, "Rh3": {"Vzz_1e21_V_per_m2": -1.96, "asymmetry": 0.33}, "Rh4": {"Vzz_1e21_V_per_m2": -0.99, "asymmetry": 0.2}, "Zn1": {"Vzz_1e21_V_per_m2": -2.63, "asymmetry": 0.08, "isotope": "67Zn", "quadrupole_coupling_size_MHz": 7.76, "highest_NQR_line_MHz": 2.32}, "Zn2": {"Vzz_1e21_V_per_m2": -1.68, "asymmetry": 0.05, "isotope": "67Zn", "quadrupole_coupling_size_MHz": 4.95, "highest_NQR_line_MHz": 1.48}, "B1": {"Vzz_1e21_V_per_m2": 0.25, "asymmetry": 0.89, "Vzz_axis": "along b", "isotope": "11B", "quadrupole_coupling_size_MHz": 0.243, "highest_NQR_line_MHz": 0.136}, "B2": {"Vzz_1e21_V_per_m2": 0.88, "asymmetry": 0.26, "Vzz_axis": "along a", "isotope": "11B", "quadrupole_coupling_size_MHz": 0.866, "highest_NQR_line_MHz": 0.438}, "B3": {"Vzz_1e21_V_per_m2": 0.48, "asymmetry": 0.19, "Vzz_axis": "along b", "isotope": "11B", "quadrupole_coupling_size_MHz": 0.475, "highest_NQR_line_MHz": 0.239}}}, "structure": {"cell": {"a": 2.78, "b": 2.818, "c": 22.712}, "sites": [["Rh", "2q", 0, 0, 0.3076], ["Rh", "2r", 0, 0.5, 0.4183], ["Rh", "2s", 0.5, 0, 0.196], ["Rh", "2t", 0.5, 0.5, 0.0833], ["Zn", "1a", 0, 0, 0], ["Zn", "1d", 0.5, 0, 0.5], ["B", "2q", 0, 0, 0.1207], ["B", "2r", 0, 0.5, 0.2399], ["B", "2s", 0.5, 0, 0.3778]], "relaxed_in": "r²SCAN", "starting_structure": "a calculated one, made by putting other elements into a structure from the Materials Project or the Crystallography Open Database and relaxing it with the learned potential PET-OMat"}, "ground_state": {"method": "r²SCAN", "program": "dft", "energy_above_hull_meV_per_atom": 47, "magnetic_order": "none"}, "notes_on_the_results": {"notes": ["By Löwdin's projections, B1's p orbital along the axis of Vzz holds 0.77 electrons, and the two across it 0.85 each on average; B2's p orbital along the axis of Vzz holds 0.72 electrons, and the two across it 0.83 each on average; B3's p orbital along the axis of Vzz holds 0.77 electrons, and the two across it 0.85 each on average. These counts move charge from anions to cations, so they compare only between sites with like neighbours, and to about 0.03 electron. In our tests an imbalance of under 0.2 electron followed the gradient poorly.", "At Rh1, Rh2, Rh3, Rh4, Zn1 and Zn2, a coarser mesh of k-points may change the gradient by up to a quarter, or by 0.04 × 10²¹ V/m² where it is small.", "Where the asymmetry is near 1, Vzz's sign and axis say little."]}, "run_times": {"this_property": ["r²SCAN single point with electric field gradients, 2 runs (16 atoms): 16 s (1,020 k-points) and 18 s (540 k-points) on 16 vCPUs.", "r²SCAN single point (16 atoms, 540 k-points): 22 s on 16 vCPUs (Intel Xeon).", "Together these used 15 vCPU-minutes."]}}